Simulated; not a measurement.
{"series": "a molecule that passivates one dangling bond and frees an H atom (at H111, a dangling bond on Si, backed by three Si) in a stack of HfO₂ on Si(001), by the molecule", "what_changes": "the molecule", "about": "These values are gathered from the members' own records, and the series may have further members that aren't given here. A pair of members is compared in the methods that have both. The methods disagree on it if two put it in opposite orders, each by more than any stated margin, and it's otherwise too close to tell if one is within that margin. Signs are counted likewise. A percentage is null where the mean size is within the margin. Agreement between methods doesn't show that they're right.", "quantities": [{"quantity": "the barrier from the start, in eV", "methods_and_checks": ["Plane-wave PAW DFT, with waves that fade out about a cutoff of 510 eV and end at 561, the one k-point (¼, ¼, ¼) and 0.01 eV of Gaussian smearing. A learned potential proposed each route, and r²SCAN and HSE06 each relaxed its ends and its elastic band, unless a member's note says otherwise. The other hybrids are single points on HSE06's path, and the other functionals on r²SCAN's. Each member has its own lowest route, so the partner atoms can differ, as well as what the series changes. A route has a start and an end. Each is this route's own local minimum, with the reactants or the products side by side, and their lowest form can lie well under it. A site alone was relaxed once from the clean stack's structure, with no search for lower forms. Against 10 measured activation energies of H₂'s reaction with dangling bonds and of the H's loss, with zero-point terms, HSE06 was 0.35 eV off on average (16% of their size). That missed our marks, but beat predicting no change between like cases. The others' mean misses were: HISS 0.36 eV (17%), r²SCAN 0.39 eV (18%). At the Si and Ge of a channel, its barriers counted from H₂ in the gas were on average 0.33 eV too low (21%), and its energies to free an H atom 0.48 eV too high (18%). Some of the measured barriers count from H₂ dissolved in the oxide, which could move that first error by 0.1 eV (6%) either way. Those are all in Si, SiGe, SiC or SiO₂, and no other material's, passivant's or step's energy was checked."], "members": [{"member": "HCl", "note": "In HSE06 and r²SCAN the step between the relaxed ends differs from its name, as Si99–Si100 also breaks. In HSE06 and r²SCAN the H that is given off ends bonded to Si100 and Hf224, and not as a free atom. In r²SCAN the path passes a well of at least 0.22 eV, so it is more than one step, and only one of its tops was climbed. The two paths differ in whether Si100–H239 changes, so some of the functionals' spread may come from that.", "HSE06": 0.11, "HISS": 0.12, "LC-ωPBE": 0.12, "r²SCAN": 0.02, "r²SCAN+rVV10": 0.02, "RPBE": 0.0}, {"member": "H₂", "note": "In HSE06 and r²SCAN the H that is given off ends bonded to Si99 and Si100, and not as a free atom.", "HSE06": 1.02, "HISS": 1.1, "LC-ωPBE": 1.08, "r²SCAN": 1.03, "r²SCAN+rVV10": 1.03, "RPBE": 1.02}, {"member": "H₂O", "note": "In HSE06 and r²SCAN the H that is given off ends bonded to Si91, and not as a free atom. In HSE06 and r²SCAN the program warned that an end may lie above its minimum, which would make the barrier from it too low. In HSE06 the path passes a well of at least 0.58 eV, so it is more than one step, and only one of its tops was climbed. In r²SCAN the path passes a well of at least 0.27 eV, so it is more than one step, and only one of its tops was climbed.", "HSE06": 1.51, "HISS": 1.62, "LC-ωPBE": 1.55, "r²SCAN": 1.46, "r²SCAN+rVV10": 1.46, "RPBE": 1.3}], "agreement": {"margin": 0.05, "all methods": {"on_each_member's_sign": {"agree": 2, "disagree": 0, "too_close_to_tell": 1}, "on_each_pair's_order": {"agree": 3, "disagree": 0}}, "HISS against HSE06": {"on_each_member's_sign": {"agree": 3, "disagree": 0}, "on_each_pair's_order": {"agree": 3, "disagree": 0}, "mean_difference": 0.0667, "mean_absolute_difference_as_percent_of_the_mean_size": 7.6, "mean_absolute_difference_in_changes_between_members_as_percent_of_their_mean_size": 7.1}, "LC-ωPBE against HSE06": {"on_each_member's_sign": {"agree": 3, "disagree": 0}, "on_each_pair's_order": {"agree": 3, "disagree": 0}, "mean_difference": 0.0367, "mean_absolute_difference_as_percent_of_the_mean_size": 4.2, "mean_absolute_difference_in_changes_between_members_as_percent_of_their_mean_size": 3.6}, "r²SCAN against HSE06": {"on_each_member's_sign": {"agree": 2, "disagree": 0, "too_close_to_tell": 1}, "on_each_pair's_order": {"agree": 3, "disagree": 0}, "mean_difference": -0.0433, "mean_absolute_difference_as_percent_of_the_mean_size": 5.7, "mean_absolute_difference_in_changes_between_members_as_percent_of_their_mean_size": 7.1}, "r²SCAN+rVV10 against HSE06": {"on_each_member's_sign": {"agree": 2, "disagree": 0, "too_close_to_tell": 1}, "on_each_pair's_order": {"agree": 3, "disagree": 0}, "mean_difference": -0.0433, "mean_absolute_difference_as_percent_of_the_mean_size": 5.7, "mean_absolute_difference_in_changes_between_members_as_percent_of_their_mean_size": 7.1}, "RPBE against HSE06": {"on_each_member's_sign": {"agree": 2, "disagree": 0, "too_close_to_tell": 1}, "on_each_pair's_order": {"agree": 3, "disagree": 0}, "mean_difference": -0.107, "mean_absolute_difference_as_percent_of_the_mean_size": 12.1, "mean_absolute_difference_in_changes_between_members_as_percent_of_their_mean_size": 15.0}}}, {"quantity": "the reverse barrier, in eV", "methods_and_checks": ["Plane-wave PAW DFT, with waves that fade out about a cutoff of 510 eV and end at 561, the one k-point (¼, ¼, ¼) and 0.01 eV of Gaussian smearing. A learned potential proposed each route, and r²SCAN and HSE06 each relaxed its ends and its elastic band, unless a member's note says otherwise. The other hybrids are single points on HSE06's path, and the other functionals on r²SCAN's. Each member has its own lowest route, so the partner atoms can differ, as well as what the series changes. A route has a start and an end. Each is this route's own local minimum, with the reactants or the products side by side, and their lowest form can lie well under it. A site alone was relaxed once from the clean stack's structure, with no search for lower forms. Against 10 measured activation energies of H₂'s reaction with dangling bonds and of the H's loss, with zero-point terms, HSE06 was 0.35 eV off on average (16% of their size). That missed our marks, but beat predicting no change between like cases. The others' mean misses were: HISS 0.36 eV (17%), r²SCAN 0.39 eV (18%). At the Si and Ge of a channel, its barriers counted from H₂ in the gas were on average 0.33 eV too low (21%), and its energies to free an H atom 0.48 eV too high (18%). Some of the measured barriers count from H₂ dissolved in the oxide, which could move that first error by 0.1 eV (6%) either way. Those are all in Si, SiGe, SiC or SiO₂, and no other material's, passivant's or step's energy was checked."], "members": [{"member": "HCl", "note": "In HSE06 and r²SCAN the step between the relaxed ends differs from its name, as Si99–Si100 also breaks. In HSE06 and r²SCAN the H that is given off ends bonded to Si100 and Hf224, and not as a free atom. In r²SCAN the path passes a well of at least 0.22 eV, so it is more than one step, and only one of its tops was climbed. The two paths differ in whether Si100–H239 changes, so some of the functionals' spread may come from that.", "HSE06": 1.52, "HISS": 1.71, "LC-ωPBE": 1.75, "r²SCAN": 1.41, "r²SCAN+rVV10": 1.43, "RPBE": 1.21}, {"member": "H₂", "note": "In HSE06 and r²SCAN the H that is given off ends bonded to Si99 and Si100, and not as a free atom.", "HSE06": 0.75, "HISS": 0.76, "LC-ωPBE": 0.72, "r²SCAN": 0.74, "r²SCAN+rVV10": 0.71, "RPBE": 0.75}, {"member": "H₂O", "note": "In HSE06 and r²SCAN the H that is given off ends bonded to Si91, and not as a free atom. In HSE06 and r²SCAN the program warned that an end may lie above its minimum, which would make the barrier from it too low. In HSE06 the path passes a well of at least 0.58 eV, so it is more than one step, and only one of its tops was climbed. In r²SCAN the path passes a well of at least 0.27 eV, so it is more than one step, and only one of its tops was climbed.", "HSE06": 1.16, "HISS": 1.2, "LC-ωPBE": 1.12, "r²SCAN": 1.19, "r²SCAN+rVV10": 1.18, "RPBE": 1.23}, {"member": "NH₃", "note": "In HSE06 and r²SCAN the step between the relaxed ends differs from its name, as Si100–N238 is bonded at both ends. In HSE06 and r²SCAN the H that is given off ends bonded to Si90, and not as a free atom. In r²SCAN another route's end, with the products placed otherwise, lies 0.09 eV under this one's, so the barrier from there is that much higher.", "HSE06": 0.8, "HISS": 0.85, "LC-ωPBE": 0.84, "r²SCAN": 0.81, "r²SCAN+rVV10": 0.81, "RPBE": 0.78}], "agreement": {"margin": 0.05, "all methods": {"on_each_member's_sign": {"agree": 4, "disagree": 0}, "on_each_pair's_order": {"agree": 4, "disagree": 0, "too_close_to_tell": 2}}, "HISS against HSE06": {"on_each_member's_sign": {"agree": 4, "disagree": 0}, "on_each_pair's_order": {"agree": 5, "disagree": 0, "too_close_to_tell": 1}, "mean_difference": 0.0725, "mean_absolute_difference_as_percent_of_the_mean_size": 6.9, "mean_absolute_difference_in_changes_between_members_as_percent_of_their_mean_size": 20.6}, "LC-ωPBE against HSE06": {"on_each_member's_sign": {"agree": 4, "disagree": 0}, "on_each_pair's_order": {"agree": 5, "disagree": 0, "too_close_to_tell": 1}, "mean_difference": 0.05, "mean_absolute_difference_as_percent_of_the_mean_size": 8.0, "mean_absolute_difference_in_changes_between_members_as_percent_of_their_mean_size": 33.0}, "r²SCAN against HSE06": {"on_each_member's_sign": {"agree": 4, "disagree": 0}, "on_each_pair's_order": {"agree": 5, "disagree": 0, "too_close_to_tell": 1}, "mean_difference": -0.02, "mean_absolute_difference_as_percent_of_the_mean_size": 3.8, "mean_absolute_difference_in_changes_between_members_as_percent_of_their_mean_size": 16.5}, "r²SCAN+rVV10 against HSE06": {"on_each_member's_sign": {"agree": 4, "disagree": 0}, "on_each_pair's_order": {"agree": 5, "disagree": 0, "too_close_to_tell": 1}, "mean_difference": -0.025, "mean_absolute_difference_as_percent_of_the_mean_size": 3.8, "mean_absolute_difference_in_changes_between_members_as_percent_of_their_mean_size": 14.2}, "RPBE against HSE06": {"on_each_member's_sign": {"agree": 4, "disagree": 0}, "on_each_pair's_order": {"agree": 4, "disagree": 0, "too_close_to_tell": 2}, "mean_difference": -0.065, "mean_absolute_difference_as_percent_of_the_mean_size": 9.5, "mean_absolute_difference_in_changes_between_members_as_percent_of_their_mean_size": 43.4}}}, {"quantity": "the reaction energy, in eV", "methods_and_checks": ["Plane-wave PAW DFT, with waves that fade out about a cutoff of 510 eV and end at 561, the one k-point (¼, ¼, ¼) and 0.01 eV of Gaussian smearing. A learned potential proposed each route, and r²SCAN and HSE06 each relaxed its ends and its elastic band, unless a member's note says otherwise. The other hybrids are single points on HSE06's path, and the other functionals on r²SCAN's. Each member has its own lowest route, so the partner atoms can differ, as well as what the series changes. A route has a start and an end. Each is this route's own local minimum, with the reactants or the products side by side, and their lowest form can lie well under it. A site alone was relaxed once from the clean stack's structure, with no search for lower forms. Against 10 measured activation energies of H₂'s reaction with dangling bonds and of the H's loss, with zero-point terms, HSE06 was 0.35 eV off on average (16% of their size). That missed our marks, but beat predicting no change between like cases. The others' mean misses were: HISS 0.36 eV (17%), r²SCAN 0.39 eV (18%). At the Si and Ge of a channel, its barriers counted from H₂ in the gas were on average 0.33 eV too low (21%), and its energies to free an H atom 0.48 eV too high (18%). Some of the measured barriers count from H₂ dissolved in the oxide, which could move that first error by 0.1 eV (6%) either way. Those are all in Si, SiGe, SiC or SiO₂, and no other material's, passivant's or step's energy was checked."], "members": [{"member": "HCl", "note": "In HSE06 and r²SCAN the step between the relaxed ends differs from its name, as Si99–Si100 also breaks. In HSE06 and r²SCAN the H that is given off ends bonded to Si100 and Hf224, and not as a free atom. In r²SCAN the path passes a well of at least 0.22 eV, so it is more than one step, and only one of its tops was climbed. The two paths differ in whether Si100–H239 changes, so some of the functionals' spread may come from that.", "HSE06": -1.41, "HISS": -1.59, "LC-ωPBE": -1.63, "r²SCAN": -1.4, "r²SCAN+rVV10": -1.4, "RPBE": -1.21}, {"member": "H₂", "note": "In HSE06 and r²SCAN the H that is given off ends bonded to Si99 and Si100, and not as a free atom.", "HSE06": 0.27, "HISS": 0.34, "LC-ωPBE": 0.36, "r²SCAN": 0.3, "r²SCAN+rVV10": 0.32, "RPBE": 0.26}, {"member": "H₂O", "note": "In HSE06 and r²SCAN the H that is given off ends bonded to Si91, and not as a free atom. In HSE06 and r²SCAN the program warned that an end may lie above its minimum, which would make the barrier from it too low. In HSE06 the path passes a well of at least 0.58 eV, so it is more than one step, and only one of its tops was climbed. In r²SCAN the path passes a well of at least 0.27 eV, so it is more than one step, and only one of its tops was climbed.", "HSE06": 0.35, "HISS": 0.42, "LC-ωPBE": 0.42, "r²SCAN": 0.27, "r²SCAN+rVV10": 0.29, "RPBE": 0.07}], "agreement": {"margin": 0.05, "all methods": {"on_each_member's_sign": {"agree": 3, "disagree": 0}, "on_each_pair's_order": {"agree": 2, "disagree": 1}}, "HISS against HSE06": {"on_each_member's_sign": {"agree": 3, "disagree": 0}, "on_each_pair's_order": {"agree": 3, "disagree": 0}, "mean_difference": -0.0133, "mean_absolute_difference_as_percent_of_the_mean_size": 15.8, "mean_absolute_difference_in_changes_between_members_as_percent_of_their_mean_size": 14.2}, "LC-ωPBE against HSE06": {"on_each_member's_sign": {"agree": 3, "disagree": 0}, "on_each_pair's_order": {"agree": 3, "disagree": 0}, "mean_difference": -0.02, "mean_absolute_difference_as_percent_of_the_mean_size": 18.7, "mean_absolute_difference_in_changes_between_members_as_percent_of_their_mean_size": 17.6}, "r²SCAN against HSE06": {"on_each_member's_sign": {"agree": 3, "disagree": 0}, "on_each_pair's_order": {"agree": 2, "disagree": 0, "too_close_to_tell": 1}, "mean_difference": -0.0133, "mean_absolute_difference_as_percent_of_the_mean_size": 5.9, "mean_absolute_difference_in_changes_between_members_as_percent_of_their_mean_size": 6.2}, "r²SCAN+rVV10 against HSE06": {"on_each_member's_sign": {"agree": 3, "disagree": 0}, "on_each_pair's_order": {"agree": 2, "disagree": 0, "too_close_to_tell": 1}, "mean_difference": 0.0, "mean_absolute_difference_as_percent_of_the_mean_size": 5.9, "mean_absolute_difference_in_changes_between_members_as_percent_of_their_mean_size": 6.2}, "RPBE against HSE06": {"on_each_member's_sign": {"agree": 3, "disagree": 0}, "on_each_pair's_order": {"agree": 2, "disagree": 1}, "mean_difference": -0.03, "mean_absolute_difference_as_percent_of_the_mean_size": 24.1, "mean_absolute_difference_in_changes_between_members_as_percent_of_their_mean_size": 27.3}}}, {"quantity": "the top's height over the separated reactants, with the site neutral, any molecule in the gas and any carrier at the band edge of Si, in eV", "methods_and_checks": ["Plane-wave PAW DFT, with waves that fade out about a cutoff of 510 eV and end at 561, the one k-point (¼, ¼, ¼) and 0.01 eV of Gaussian smearing. A learned potential proposed each route, and r²SCAN and HSE06 each relaxed its ends and its elastic band, unless a member's note says otherwise. The other hybrids are single points on HSE06's path, and the other functionals on r²SCAN's. Each member has its own lowest route, so the partner atoms can differ, as well as what the series changes. A route has a start and an end. Each is this route's own local minimum, with the reactants or the products side by side, and their lowest form can lie well under it. A site alone was relaxed once from the clean stack's structure, with no search for lower forms. Against 10 measured activation energies of H₂'s reaction with dangling bonds and of the H's loss, with zero-point terms, HSE06 was 0.35 eV off on average (16% of their size). That missed our marks, but beat predicting no change between like cases. The others' mean misses were: HISS 0.36 eV (17%), r²SCAN 0.39 eV (18%). At the Si and Ge of a channel, its barriers counted from H₂ in the gas were on average 0.33 eV too low (21%), and its energies to free an H atom 0.48 eV too high (18%). Some of the measured barriers count from H₂ dissolved in the oxide, which could move that first error by 0.1 eV (6%) either way. Those are all in Si, SiGe, SiC or SiO₂, and no other material's, passivant's or step's energy was checked."], "members": [{"member": "HCl", "note": "In HSE06 and r²SCAN the step between the relaxed ends differs from its name, as Si99–Si100 also breaks. In HSE06 and r²SCAN the H that is given off ends bonded to Si100 and Hf224, and not as a free atom. In r²SCAN the path passes a well of at least 0.22 eV, so it is more than one step, and only one of its tops was climbed. The two paths differ in whether Si100–H239 changes, so some of the functionals' spread may come from that.", "HSE06": 1.48, "HISS": 1.49, "LC-ωPBE": 1.57, "r²SCAN": 1.09, "r²SCAN+rVV10": 0.78, "RPBE": 1.9}, {"member": "H₂", "note": "In HSE06 and r²SCAN the H that is given off ends bonded to Si99 and Si100, and not as a free atom.", "HSE06": 1.38, "HISS": 1.41, "LC-ωPBE": 1.42, "r²SCAN": 1.32, "r²SCAN+rVV10": 1.21, "RPBE": 1.65}, {"member": "H₂O", "note": "In HSE06 and r²SCAN the H that is given off ends bonded to Si91, and not as a free atom. In HSE06 and r²SCAN the program warned that an end may lie above its minimum, which would make the barrier from it too low. In HSE06 the path passes a well of at least 0.58 eV, so it is more than one step, and only one of its tops was climbed. In r²SCAN the path passes a well of at least 0.27 eV, so it is more than one step, and only one of its tops was climbed.", "HSE06": 1.5, "HISS": 1.51, "LC-ωPBE": 1.48, "r²SCAN": 1.21, "r²SCAN+rVV10": 0.98, "RPBE": 1.97}, {"member": "NH₃", "note": "In HSE06 and r²SCAN the step between the relaxed ends differs from its name, as Si100–N238 is bonded at both ends. In HSE06 and r²SCAN the H that is given off ends bonded to Si90, and not as a free atom. In r²SCAN another route's end, with the products placed otherwise, lies 0.09 eV under this one's, so the barrier from there is that much higher.", "HSE06": 1.69, "HISS": 1.63, "LC-ωPBE": 1.57, "r²SCAN": 1.39, "r²SCAN+rVV10": 1.11, "RPBE": 2.32}], "agreement": {"margin": 0.05, "all methods": {"on_each_member's_sign": {"agree": 4, "disagree": 0}, "on_each_pair's_order": {"agree": 1, "disagree": 4, "too_close_to_tell": 1}}, "HISS against HSE06": {"on_each_member's_sign": {"agree": 4, "disagree": 0}, "on_each_pair's_order": {"agree": 5, "disagree": 0, "too_close_to_tell": 1}, "mean_difference": -0.0025, "mean_absolute_difference_as_percent_of_the_mean_size": 1.8, "mean_absolute_difference_in_changes_between_members_as_percent_of_their_mean_size": 28.4}, "LC-ωPBE against HSE06": {"on_each_member's_sign": {"agree": 4, "disagree": 0}, "on_each_pair's_order": {"agree": 4, "disagree": 0, "too_close_to_tell": 2}, "mean_difference": -0.0025, "mean_absolute_difference_as_percent_of_the_mean_size": 4.5, "mean_absolute_difference_in_changes_between_members_as_percent_of_their_mean_size": 72.6}, "r²SCAN against HSE06": {"on_each_member's_sign": {"agree": 4, "disagree": 0}, "on_each_pair's_order": {"agree": 3, "disagree": 2, "too_close_to_tell": 1}, "mean_difference": -0.26, "mean_absolute_difference_as_percent_of_the_mean_size": 17.2, "mean_absolute_difference_in_changes_between_members_as_percent_of_their_mean_size": 105.3}, "r²SCAN+rVV10 against HSE06": {"on_each_member's_sign": {"agree": 4, "disagree": 0}, "on_each_pair's_order": {"agree": 2, "disagree": 3, "too_close_to_tell": 1}, "mean_difference": -0.492, "mean_absolute_difference_as_percent_of_the_mean_size": 32.6, "mean_absolute_difference_in_changes_between_members_as_percent_of_their_mean_size": 173.7}, "RPBE against HSE06": {"on_each_member's_sign": {"agree": 4, "disagree": 0}, "on_each_pair's_order": {"agree": 5, "disagree": 0, "too_close_to_tell": 1}, "mean_difference": 0.447, "mean_absolute_difference_as_percent_of_the_mean_size": 29.6, "mean_absolute_difference_in_changes_between_members_as_percent_of_their_mean_size": 118.9}}}, {"quantity": "the reaction energy between the separated reactants and products, in eV", "methods_and_checks": ["Plane-wave PAW DFT, with waves that fade out about a cutoff of 510 eV and end at 561, the one k-point (¼, ¼, ¼) and 0.01 eV of Gaussian smearing. A learned potential proposed each route, and r²SCAN and HSE06 each relaxed its ends and its elastic band, unless a member's note says otherwise. The other hybrids are single points on HSE06's path, and the other functionals on r²SCAN's. Each member has its own lowest route, so the partner atoms can differ, as well as what the series changes. A route has a start and an end. Each is this route's own local minimum, with the reactants or the products side by side, and their lowest form can lie well under it. A site alone was relaxed once from the clean stack's structure, with no search for lower forms. Against 10 measured activation energies of H₂'s reaction with dangling bonds and of the H's loss, with zero-point terms, HSE06 was 0.35 eV off on average (16% of their size). That missed our marks, but beat predicting no change between like cases. The others' mean misses were: HISS 0.36 eV (17%), r²SCAN 0.39 eV (18%). At the Si and Ge of a channel, its barriers counted from H₂ in the gas were on average 0.33 eV too low (21%), and its energies to free an H atom 0.48 eV too high (18%). Some of the measured barriers count from H₂ dissolved in the oxide, which could move that first error by 0.1 eV (6%) either way. Those are all in Si, SiGe, SiC or SiO₂, and no other material's, passivant's or step's energy was checked."], "members": [{"member": "HCl", "note": "In HSE06 and r²SCAN the step between the relaxed ends differs from its name, as Si99–Si100 also breaks. In HSE06 and r²SCAN the H that is given off ends bonded to Si100 and Hf224, and not as a free atom. In r²SCAN the path passes a well of at least 0.22 eV, so it is more than one step, and only one of its tops was climbed. The two paths differ in whether Si100–H239 changes, so some of the functionals' spread may come from that.", "HSE06": 1.51, "HISS": 1.41, "LC-ωPBE": 1.38, "r²SCAN": 1.42, "r²SCAN+rVV10": 1.17, "RPBE": 2.08}, {"member": "H₂", "note": "In HSE06 and r²SCAN the H that is given off ends bonded to Si99 and Si100, and not as a free atom.", "HSE06": 1.24, "HISS": 1.16, "LC-ωPBE": 1.1, "r²SCAN": 1.37, "r²SCAN+rVV10": 1.35, "RPBE": 1.51}], "agreement": {"margin": 0.05, "all methods": {"on_each_member's_sign": {"agree": 2, "disagree": 0}, "on_each_pair's_order": {"agree": 0, "disagree": 1}}, "HISS against HSE06": {"on_each_member's_sign": {"agree": 2, "disagree": 0}, "on_each_pair's_order": {"agree": 1, "disagree": 0}, "mean_difference": -0.09, "mean_absolute_difference_as_percent_of_the_mean_size": 6.5, "mean_absolute_difference_in_changes_between_members_as_percent_of_their_mean_size": 7.4}, "LC-ωPBE against HSE06": {"on_each_member's_sign": {"agree": 2, "disagree": 0}, "on_each_pair's_order": {"agree": 1, "disagree": 0}, "mean_difference": -0.135, "mean_absolute_difference_as_percent_of_the_mean_size": 9.8, "mean_absolute_difference_in_changes_between_members_as_percent_of_their_mean_size": 3.7}, "r²SCAN against HSE06": {"on_each_member's_sign": {"agree": 2, "disagree": 0}, "on_each_pair's_order": {"agree": 0, "disagree": 0, "too_close_to_tell": 1}, "mean_difference": 0.02, "mean_absolute_difference_as_percent_of_the_mean_size": 8.0, "mean_absolute_difference_in_changes_between_members_as_percent_of_their_mean_size": 81.5}, "r²SCAN+rVV10 against HSE06": {"on_each_member's_sign": {"agree": 2, "disagree": 0}, "on_each_pair's_order": {"agree": 0, "disagree": 1}, "mean_difference": -0.115, "mean_absolute_difference_as_percent_of_the_mean_size": 16.4, "mean_absolute_difference_in_changes_between_members_as_percent_of_their_mean_size": 166.7}, "RPBE against HSE06": {"on_each_member's_sign": {"agree": 2, "disagree": 0}, "on_each_pair's_order": {"agree": 1, "disagree": 0}, "mean_difference": 0.42, "mean_absolute_difference_as_percent_of_the_mean_size": 30.5, "mean_absolute_difference_in_changes_between_members_as_percent_of_their_mean_size": 111.1}}}]}